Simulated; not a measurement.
{"formula": "Hf6IrSb2", "space_group": "P-62m", "property": "electric field gradients and quadrupole couplings", "method": {"name": "r²SCAN", "program": "dft", "known_error": "These runs use's own PAW data, which differ from the ground state's."}, "notes": ["The gradients are for atoms at rest. Vzz is the tensor's principal value of largest size. A coupling is the size of eQVzz/h, for the isotope's tabulated quadrupole moment Q (Stone, IAEA, INDC(NDS)-0833, 2021). A site's number counts its element's sites in the structure's order.", "Spin–orbit coupling is left out, which can move the gradients at and beside Hf, Ir and Sb. In our tests it moved some heavy elements' by next to nothing, and Bi's in Bi₂Se₃ by over half."], "caution": "Some of these results are doubtful; see the notes after them.", "structure": {"cell": {"a": 7.78, "c": 3.617}, "sites": [["Hf", "3f", 0.4007, 0, 0], ["Hf", "3g", 0.7505, 0, 0.5], ["Ir", "1a", 0, 0, 0], ["Sb", "2d", "1/3", "2/3", 0.5]], "relaxed_in": "r²SCAN", "starting_structure": "a calculated one, made by putting other elements into a structure from the Materials Project or the Crystallography Open Database and relaxing it with the learned potential PET-OMat"}, "values": {"sites": {"Hf1": {"Vzz_1e21_V_per_m2": 16.4, "asymmetry": 0.8, "isotope": "177Hf", "quadrupole_coupling_size_MHz": 1336, "highest_NQR_line_MHz": 267}, "Hf2": {"Vzz_1e21_V_per_m2": -13.2, "asymmetry": 0.82, "isotope": "177Hf", "quadrupole_coupling_size_MHz": 1074, "highest_NQR_line_MHz": 214}, "Ir": {"Vzz_1e21_V_per_m2": 41.6, "asymmetry": 0.0, "Vzz_axis": "along c", "isotope": "191Ir", "quadrupole_coupling_size_MHz": 822, "highest_NQR_line_MHz": 411}, "Sb": {"Vzz_1e21_V_per_m2": -1.75, "asymmetry": 0.0, "isotope": "121Sb", "quadrupole_coupling_size_MHz": 23.0, "highest_NQR_line_MHz": 6.9}}}, "ground_state": {"method": "r²SCAN", "program": "dft", "energy_above_hull_meV_per_atom": 0, "magnetic_order": "none"}, "notes_on_the_results": {"notes": ["By Löwdin's projections in the DFT code, Ir's d orbitals hold 7.89 electrons, and dxy + dx²−y² − (dxz + dyz)/2 − dz² is +0.03, with z along the axis of Vzz. These counts move charge from anions to cations, so they compare only between sites with like neighbours, and to about 0.03 electron. A positive imbalance makes Vzz more positive, but uneven p orbitals, which aren't counted, often outweigh it.", "The gradient at Ir is less sure than the known error says.", "At Hf1, Hf2 and Sb, a coarser mesh of k-points may change the gradient by up to a quarter, or by 0.04 × 10²¹ V/m² where it is small.", "Where the asymmetry is near 1, Vzz's sign and axis say little."]}, "run_times": {"this_property": ["r²SCAN single point with electric field gradients (9 atoms, 2,783 k-points): 4.0 min on 4 vCPUs (Intel Xeon).", "r²SCAN single point with electric field gradients on a coarser k-mesh as a check (9 atoms, 1,152 k-points): 60 s on 4 vCPUs (Intel Xeon).", "r²SCAN single point (9 atoms, 686 k-points): 55 s on 4 vCPUs (AMD EPYC).", "Together these used 24 vCPU-minutes."]}}